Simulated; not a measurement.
{"formula": "W10O29", "space_group": "P2/m", "property": "magnetic order and moments", "units": {"net spin moment": "μB per formula unit", "spin moment of W": "μB"}, "notes": ["An atom's calculated moment is the spin within a sphere whose radius is about 0.4 of its shortest bond. That isn't what is measured: in an ionic crystal it leaves out part of the ion's spin, a tenth in one test. So no difference from a measured moment is worked out.", "The measured volume is a single paper's, mostly at room temperature, and other papers' can differ from it by 1 or 2%.", "A ground state's magnetic order is among collinear orders.", "A ground state's net spin moment is of the spins alone.", "A ground state's spin moment of W is of the spin within an atomic sphere.", "A hybrid's magnetic order is among a few collinear orders from r²SCAN's search.", "The starting structure is a measured one from the Crystallography Open Database, with 78 atoms in the primitive cell.", "The ground states with a U are in r²SCAN+U (U = 3 eV on W) and PBE+U (U = 6.2 eV on W).", "Each ground state has the lowest of a few collinear magnetic orders, which needn't be the real crystal's.", "A method without structure_from relaxed the crystal itself. Its time sums all of its runs on this crystal, with any search of magnetic orders. A method with structure_from starts from that ground state, whose runs its time leaves out, and so does one with relaxed_again_from, which then relaxes the crystal by its own method. Runs on elements and free atoms, which many crystals share, are mostly left out too. Machines differ, so like runs' times can differ severalfold. K-points are counted before symmetry."], "calculated": {"the local density approximation": [{"method": "LDA", "program": "our DFT code", "values": {"magnetic order": "none", "net spin moment": 0.0, "spin moment of W": 0.0}, "volume_above_measured_percent": -1.1, "vCPU_hours": 6.3, "longest_run": "Our DFT code, LDA single point (156 atoms, 12 k-points, spin-polarised, light settings): 2.6 min on 16 vCPUs (Intel Xeon)"}], "GGAs": [{"method": "BLYP", "program": "our DFT code", "values": {"magnetic order": "none", "net spin moment": 0.0, "spin moment of W": 0.0}, "volume_above_measured_percent": 6.1, "vCPU_hours": 5.7, "longest_run": "Our DFT code, BLYP relaxation (78 atoms, 42 k-points, 12 steps): 1.7 min on 16 vCPUs (AMD EPYC)"}, {"method": "PBE", "program": "VASP 6.6.1", "values": {"magnetic order": "none", "net spin moment": 0.0, "spin moment of W": 0.0}, "volume_above_measured_percent": 3.9}, {"method": "PBE", "program": "our DFT code", "values": {"magnetic order": "none", "net spin moment": 0.0, "spin moment of W": 0.0}, "volume_above_measured_percent": 3.5, "vCPU_hours": 9.5, "longest_run": "Our DFT code, PBE relaxation (78 atoms, 42 k-points, 12 steps): 5.3 min on 16 vCPUs (Intel Xeon)"}, {"method": "PBEsol", "program": "our DFT code", "values": {"magnetic order": "none", "net spin moment": 0.0, "spin moment of W": 0.0}, "volume_above_measured_percent": 1.0, "vCPU_hours": 4.0, "longest_run": "Our DFT code, PBEsol single point with band energies (78 atoms, 48 k-points, bands at 98 k-points): 1.8 min on 16 vCPUs (Intel Xeon)"}, {"method": "PBEsol", "program": "VASP 6.6.1", "values": {"magnetic order": "none", "net spin moment": 0.0, "spin moment of W": 0.0}, "volume_above_measured_percent": 1.1}, {"method": "revPBE", "program": "our DFT code", "values": {"magnetic order": "none", "net spin moment": 0.0, "spin moment of W": 0.0}, "volume_above_measured_percent": 5.4, "vCPU_hours": 7.5, "longest_run": "Our DFT code, revPBE single point with band energies (78 atoms, 40 k-points, bands at 98 k-points): 2.7 min on 16 vCPUs (Intel Xeon)"}, {"method": "RPBE", "program": "our DFT code", "values": {"magnetic order": "none", "net spin moment": 0.0, "spin moment of W": 0.0}, "volume_above_measured_percent": 6.0, "vCPU_hours": 7.2, "longest_run": "Our DFT code, RPBE single point (78 atoms, 16 k-points, spin-polarised, light settings): 2.0 min on 16 vCPUs (Intel Xeon)"}], "GGAs with dispersion forces": [{"method": "BEEF-vdW", "program": "VASP 6.6.1", "values": {"magnetic order": "none", "net spin moment": 0.0, "spin moment of W": 0.0}, "volume_above_measured_percent": 4.3}, {"method": "optB86b-vdW", "program": "VASP 6.6.1", "values": {"magnetic order": "none", "net spin moment": 0.0, "spin moment of W": 0.0}, "volume_above_measured_percent": 2.1}, {"method": "optB88-vdW", "program": "VASP 6.6.1", "values": {"magnetic order": "none", "net spin moment": 0.0, "spin moment of W": 0.0}, "volume_above_measured_percent": 2.9}, {"method": "PBE+D3", "program": "our DFT code", "caution": "Some of these results are doubtful; see the notes after them.", "values": {"magnetic order": "none", "net spin moment": 0.0, "spin moment of W": 0.0}, "volume_above_measured_percent": 4.0, "vCPU_hours": 12, "longest_run": "Our DFT code, PBE+D3 single point (78 atoms, 16 k-points, spin-polarised, light settings): 3.1 min on 16 vCPUs (Intel Xeon)", "notes_on_the_results": {"notes": ["D3's coefficients change steeply with this crystal's size, which may have given it a false cell, energy, modulus or magnetic order."]}}, {"method": "rev-vdW-DF2", "program": "VASP 6.6.1", "values": {"magnetic order": "none", "net spin moment": 0.0, "spin moment of W": 0.0}, "volume_above_measured_percent": 2.3}, {"method": "revPBE+D3", "program": "our DFT code", "caution": "Some of these results are doubtful; see the notes after them.", "values": {"magnetic order": "none", "net spin moment": 0.0, "spin moment of W": 0.0}, "volume_above_measured_percent": 4.4, "vCPU_hours": 11, "longest_run": "Our DFT code, revPBE+D3 relaxation (78 atoms, 42 k-points, 19 steps): 3.9 min on 16 vCPUs (AMD EPYC)", "notes_on_the_results": {"notes": ["D3's coefficients change steeply with this crystal's size, which may have given it a false cell, energy, modulus or magnetic order."]}}, {"method": "rVV10", "program": "VASP 6.6.1", "values": {"magnetic order": "none", "net spin moment": 0.0, "spin moment of W": 0.0}, "volume_above_measured_percent": 4.6}, {"method": "vdW-DF-cx", "program": "VASP 6.6.1", "values": {"magnetic order": "none", "net spin moment": 0.0, "spin moment of W": 0.0}, "volume_above_measured_percent": 1.6}, {"method": "vdW-DF2", "program": "VASP 6.6.1", "values": {"magnetic order": "none", "net spin moment": 0.0, "spin moment of W": 0.0}, "volume_above_measured_percent": 7.6}, {"method": "vdW-DF3-opt2", "program": "VASP 6.6.1", "values": {"magnetic order": "none", "net spin moment": 0.0, "spin moment of W": 0.0}, "volume_above_measured_percent": 2.0}], "meta-GGAs": [{"method": "LAK", "program": "VASP 6.6.1", "values": {"magnetic order": "none", "net spin moment": 0.0, "spin moment of W": 0.0}, "volume_above_measured_percent": 2.8}, {"method": "MS2", "program": "VASP 6.6.1", "values": {"magnetic order": "none", "net spin moment": 0.0, "spin moment of W": 0.0}, "volume_above_measured_percent": 1.0}, {"method": "r²SCAN", "program": "our DFT code", "values": {"magnetic order": "none", "net spin moment": 0.0, "spin moment of W": 0.0}, "volume_above_measured_percent": 1.1, "vCPU_hours": 5.4, "H100_GPU_hours": 0.0088, "longest_run": "Our DFT code, r²SCAN single point (78 atoms, 16 k-points, spin-polarised, light settings): 6.0 min on 4 vCPUs (Intel Xeon Platinum 8488C)"}, {"method": "r²SCAN", "program": "VASP 6.6.1", "values": {"magnetic order": "none", "net spin moment": 0.0, "spin moment of W": 0.0}, "volume_above_measured_percent": 1.3}, {"method": "r²SCAN+D3", "program": "our DFT code", "values": {"magnetic order": "none", "net spin moment": 0.0, "spin moment of W": 0.0}, "volume_above_measured_percent": 0.6, "vCPU_hours": 11, "longest_run": "Our DFT code, r²SCAN+D3 single point (156 atoms, 60 k-points, spin-polarised): 5.5 min on 16 vCPUs (AMD EPYC)"}, {"method": "r²SCAN+D4", "program": "our DFT code", "values": {"magnetic order": "none", "net spin moment": 0.0, "spin moment of W": 0.0}, "volume_above_measured_percent": 0.6, "vCPU_hours": 13, "longest_run": "Our DFT code, r²SCAN+D4 single point (156 atoms, 60 k-points, spin-polarised): 12 min on 16 vCPUs (Intel Xeon)"}, {"method": "r²SCAN+rVV10", "program": "our DFT code", "values": {"magnetic order": "none", "net spin moment": 0.0, "spin moment of W": 0.0}, "volume_above_measured_percent": 0.5, "vCPU_hours": 12, "longest_run": "Our DFT code, r²SCAN+rVV10 relaxation (78 atoms, 42 k-points, 13 steps): 7.8 min on 16 vCPUs (Intel Xeon)"}, {"method": "SCAN", "program": "VASP 6.6.1", "values": {"magnetic order": "none", "net spin moment": 0.0, "spin moment of W": 0.0}, "volume_above_measured_percent": 0.7}], "functionals with a Hubbard U": [{"method": "PBE+U", "program": "our DFT code", "qualified_as": {"magnetic order": "undecided"}, "values": {"magnetic order": "ferromagnetic", "net spin moment": 1.5, "spin moment of W": 0.51}, "volume_above_measured_percent": 4.4, "vCPU_hours": 171, "longest_run": "Our DFT code, PBE+U relaxation (78 atoms, 42 k-points, spin-polarised, 11 steps): 3.0 h on 16 vCPUs (Intel Xeon)", "notes_on_the_results": {"notes": ["Its relaxed structure has space group C2/m."]}}, {"method": "r²SCAN+U", "program": "our DFT code", "qualified_as": {"magnetic order": "undecided"}, "values": {"magnetic order": "ferromagnetic", "net spin moment": 0.24, "spin moment of W": 0.08}, "volume_above_measured_percent": 1.3, "vCPU_hours": 37, "longest_run": "Our DFT code, r²SCAN+U relaxation (156 atoms, 60 k-points, spin-polarised, 9 steps): 22 min on 16 vCPUs (AMD EPYC)"}], "hybrid functionals": [{"method": "B3LYP", "program": "our DFT code", "values": {"magnetic order": "none", "net spin moment": 0.0, "spin moment of W": 0.0}, "volume_above_measured_percent": 2.5, "vCPU_hours": 76, "H100_GPU_hours": 0.0077, "longest_run": "Our DFT code, B3LYP relaxation (78 atoms, 6 k-points, 13 steps): 85 min on 32 vCPUs (Intel Xeon)"}, {"method": "HSE06", "program": "our DFT code", "values": {"magnetic order": "none", "net spin moment": 0.0, "spin moment of W": 0.0}, "volume_above_measured_percent": 0.1, "vCPU_hours": 55, "H100_GPU_hours": 0.0077, "longest_run": "Our DFT code, HSE06 relaxation (78 atoms, 6 k-points, 13 steps): 49 min on 32 vCPUs (AMD EPYC)"}, {"method": "HSE06+D3", "program": "our DFT code", "values": {"magnetic order": "none", "net spin moment": 0.0, "spin moment of W": 0.0}, "volume_above_measured_percent": -1.1, "vCPU_hours": 69, "longest_run": "Our DFT code, HSE06+D3 relaxation (78 atoms, 6 k-points, 12 steps): 49 min on 32 vCPUs (AMD EPYC)"}, {"method": "HSEsol", "program": "our DFT code", "values": {"magnetic order": "none", "net spin moment": 0.0, "spin moment of W": 0.0}, "volume_above_measured_percent": -1.6, "vCPU_hours": 61, "H100_GPU_hours": 0.0077, "longest_run": "Our DFT code, HSEsol relaxation (78 atoms, 6 k-points, 13 steps): 51 min on 32 vCPUs (AMD EPYC)"}, {"method": "PBE0", "program": "our DFT code", "values": {"magnetic order": "none", "net spin moment": 0.0, "spin moment of W": 0.0}, "volume_above_measured_percent": 0.2, "vCPU_hours": 60, "H100_GPU_hours": 0.0077, "longest_run": "Our DFT code, PBE0 relaxation (78 atoms, 6 k-points, 13 steps): 62 min on 32 vCPUs (AMD EPYC)"}, {"method": "r²SCAN0", "program": "our DFT code", "values": {"magnetic order": "none", "net spin moment": 0.0, "spin moment of W": 0.0}, "volume_above_measured_percent": -1.1, "vCPU_hours": 79, "H100_GPU_hours": 0.0077, "longest_run": "Our DFT code, r²SCAN0 relaxation (78 atoms, 6 k-points, 13 steps): 94 min on 32 vCPUs (Intel Xeon)"}, {"method": "r²SCANh", "program": "our DFT code", "values": {"magnetic order": "none", "net spin moment": 0.0, "spin moment of W": 0.0}, "volume_above_measured_percent": 0.1, "vCPU_hours": 60, "H100_GPU_hours": 0.0077, "longest_run": "Our DFT code, r²SCANh relaxation (78 atoms, 6 k-points, 14 steps): 61 min on 32 vCPUs (AMD EPYC)"}]}, "without_a_value": [{"methods": ["AM05 in VASP", "r²SCAN in ABINIT", "revTPSS in VASP"], "why": "It gave no result. It was stopped before it finished."}, {"methods": ["r²SCAN-L in VASP"], "why": "Our set-up doesn't run it."}, {"methods": ["OFR2 in VASP"], "why": "Our set-up doesn't run it."}]}